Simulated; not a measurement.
{"formula": "CaMn2O4", "space_group": "Pbcm", "property": "relaxed structure and ground state", "method": {"name": "vdW-DF2", "program": "VASP 6.6.1", "in_general": "The crystal is relaxed with density functional theory in VASP, a plane-wave PAW code, using vdW-DF2, a nonlocal van der Waals functional, with spin. DFT starts from a learned potential's guess (PET-MAD or PET-OMat) where that lies near the starting structure, and from the starting structure too where the guess goes far. A few collinear magnetic orders are tried wherever a moment survives, and the relaxation keeps the starting symmetry unless such an order lowers it. All this is at 0 K, for perfectly ordered crystals, without zero-point energy, spin–orbit coupling or a Hubbard U. VASP gives the energies, forces and stresses, and our own optimiser moves the atoms and the cell, with the stress corrected for the finite cutoff.", "caveats": ["This functional's exchange is a GGA's, which makes a magnetic insulator's gap far too narrow, or closes it. In our test rev-vdW-DF2 gave NiCl₂ 1.0 eV, where HSE06 gave 4.2."]}, "notes": ["This functional's exchange is a GGA's, which makes a magnetic insulator's gap far too narrow, or closes it. In our test rev-vdW-DF2 gave NiCl₂ 1.0 eV, where HSE06 gave 4.2."], "values": {"volume_Å3_per_atom": 11.82, "density_g_per_cm3": 4.29, "formation_energy_eV_per_atom": -2.472, "band_gap_eV": 1.75, "least_direct_gap_eV": 1.75, "magnetic_order": "antiferromagnetic", "net_spin_moment_μB_per_formula_unit": 0.0, "largest_atomic_spin_moment_μB": 3.06}, "structure": {"cell": {"a": 3.283, "b": 10.247, "c": 9.836}, "sites": [["Ca", "4d", 0.1556, 0.1484, 0.25], ["Mn", "8e", 0.3211, 0.6144, 0.5683], ["O", "4c", 0.0548, 0.25, 0], ["O", "4d", 0.3304, 0.8157, 0.25], ["O", "8e", 0.3242, 0.5316, 0.1084]], "relaxed_in": "vdW-DF2", "starting_structure": "a measured one from the Crystallography Open Database", "before_relaxation": {"space_group": "Pbcm", "cell": {"a": 3.149, "b": 9.98, "c": 9.66}, "sites": [["Ca", "4d", 0.185, 0.15, 0.25], ["Mn", "8e", 0.292, 0.613, 0.567], ["O", "4c", 0.099, 0.25, 0], ["O", "4d", 0.31, 0.814, 0.25], ["O", "8e", 0.295, 0.5263, 0.1085]]}}, "measured": ["Measured at 280 K: a = 3.149 Å, b = 9.980 Å and c = 9.660 Å (Zouari et al., Journal of Alloys and Compounds, 2003; COD 9012372). The relaxed volume is 9.0% larger. In the measured cell, the relaxed fractional coordinates put every atom within 0.14 Å of its measured place."], "notes_on_the_results": {"notes": ["Relaxed CaMn₂O₄: space group Pbcm, 28 atoms in the primitive cell, 11.82 Å³ per atom, 4.29 g/cm³", "Neighbours: Ca has 8 O at 2.34 to 2.69 Å. Mn has 6 O (4 at 1.93 to 1.98 and 2 at 2.57 to 2.62 Å). O1 has 4 Mn (2 at 1.98 and 2 at 2.57 Å, the nearest two 103° apart) and 2 Ca at 2.69 Å. O2 has 2 Mn at 1.93 Å (136° apart) and 2 Ca at 2.34 and 2.41 Å. O3 has 3 Mn (1 at 1.93, 1 at 1.94 and 1 at 2.62 Å, the nearest two 99° apart) and 2 Ca at 2.42 and 2.51 Å. The shortest Mn–Mn distance is 2.95 Å, Ca–Mn 3.28 Å and Ca–Ca 3.28 Å.", "Formation energy: −2.472 eV per atom, from fcc Ca (space group Fm-3m), antiferromagnetic γ-Mn (space group I4/mmm, not its usual form) and O₂ molecules.", "Magnetism: antiferromagnetic, with no net moment. Spins are opposed in all of the Mn–Mn pairs at 2.95 Å and in all at 3.09 Å. The moments within atomic spheres, whose radii are about 0.4 of each atom's shortest bond and so grow with it, are Mn ±3.06 μB.", "This is the lowest state found from 27 collinear starts. On the structure relaxed from parallel spins, rougher runs with fewer k-points give the states these energies in meV per Mn, by the share of Mn–Mn pairs that are opposed: this order (all at 2.96 Å, all at 3.17 Å, all at 3.27 Å and all at 3.56 Å), −92; all at 2.96 Å, all at 3.17 Å, all at 3.27 Å and none at 3.56 Å, −71; all at 2.96 Å, none at 3.17 Å, none at 3.27 Å and all at 3.56 Å, −71; all at 2.96 Å, all at 3.17 Å, none at 3.27 Å and all at 3.56 Å, −70; parallel, 0. With each relaxed and with the full k-points, this state lies 101 meV per Mn below parallel spins. The list leaves out further states, from −70 up.", "Band gap (vdW-DF2): 1.75 eV, direct. That is in the zone of the magnetic cell, which is twice as large as the crystal's primitive cell and folds its bands."]}, "run_times": {"this_calculation": ["The learned potential PET-OMat, first guess at the structure, which DFT may not use (28 atoms): 10 s on 4 vCPUs (AMD EPYC).", "VASP, vdW-DF2 single point, 31 runs (spin-polarised): from 2.7 min (28 atoms, 32 k-points, light settings) to 25 min (56 atoms, 45 k-points) on 32 vCPUs, summing to 4.1 h.", "The learned potential PET-OMat, finite-difference Hessian to precondition DFT's relaxation, 3 runs: from 11 s (28 atoms) to 23 s (56 atoms) on 4 vCPUs (Intel Xeon), summing to 53 s.", "VASP, vdW-DF2 relaxation, 3 runs (spin-polarised): from 12 min (28 atoms, 20 k-points, 4 steps) to 52 min (56 atoms, 12 k-points, 5 steps) on 32 vCPUs, summing to 84 min.", "VASP, vdW-DF2 single point with band energies (56 atoms, 45 k-points, bands at 58 k-points, spin-polarised): 2.2 h on 32 vCPUs (Intel Xeon).", "Together these used 247 vCPU-hours."]}}